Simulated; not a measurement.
{"formula": "WOF4", "space_group": "P-1", "property": "relaxed structure and ground state", "method": {"name": "vdW-DF2", "program": "VASP 6.6.1", "in_general": "The crystal is relaxed with density functional theory in VASP, a plane-wave PAW code, using vdW-DF2, a nonlocal van der Waals functional, with spin. DFT starts from a learned potential's guess (PET-MAD or PET-OMat) where that lies near the starting structure, and from the starting structure too where the guess goes far. A few collinear magnetic orders are tried wherever a moment survives, and the relaxation keeps the starting symmetry unless such an order lowers it. All this is at 0 K, for perfectly ordered crystals, without zero-point energy, spin–orbit coupling or a Hubbard U. VASP gives the energies, forces and stresses, and our own optimiser moves the atoms and the cell, with the stress corrected for the finite cutoff.", "caveats": ["The real crystal has rings of four W joined through F, with O and F mixed on outer sites. This is an ordered model of it, in P-1."]}, "structure": {"cell": {"a": 5.122, "b": 8.776, "c": 8.806, "alpha": 112.57, "beta": 93.7, "gamma": 93.9}, "sites": [["W", "2i", 0.0211, 0.197, 0.2769], ["W", "2i", 0.2751, 0.7207, 0.2437], ["O", "2i", 0.136, 0.1703, 0.0917], ["O", "2i", 0.3844, 0.5331, 0.2148], ["F", "2i", 0.0791, 0.3444, 0.8483], ["F", "2i", 0.1142, 0.5968, 0.6696], ["F", "2i", 0.1334, 0.7723, 0.4586], ["F", "2i", 0.1143, 0.9898, 0.2942], ["F", "2i", 0.3223, 0.302, 0.4256], ["F", "2i", 0.3235, 0.91, 0.7896], ["F", "2i", 0.3597, 0.7458, 0.0498], ["F", "2i", 0.4307, 0.1317, 0.6359]], "relaxed_in": "vdW-DF2", "starting_structure": "a guess, made by exchanging O and F in an entry of the Crystallography Open Database", "before_relaxation": {"space_group": "P-1", "cell": {"a": 5.15, "b": 8.676, "c": 8.676, "alpha": 112.42, "beta": 93, "gamma": 93}, "sites": [["W", "2i", 0, 0.2059, 0.2941], ["W", "2i", 0.2649, 0.7368, 0.2368], ["O", "2i", 0.1081, 0.1684, 0.1078], ["O", "2i", 0.3448, 0.5554, 0.228], ["F", "2i", 0.0782, 0.3331, 0.8331], ["F", "2i", 0.1081, 0.6078, 0.6684], ["F", "2i", 0.1285, 0.7816, 0.4734], ["F", "2i", 0.1285, 0.9734, 0.2816], ["F", "2i", 0.3103, 0.2844, 0.4224], ["F", "2i", 0.3103, 0.9224, 0.7844], ["F", "2i", 0.3448, 0.728, 0.0554], ["F", "2i", 0.4419, 0.1355, 0.6355]]}}, "values": {"volume_Å3_per_atom": 15.12, "density_g_per_cm3": 5.05, "formation_energy_eV_per_atom": -2.847, "band_gap_eV": 4.16, "least_direct_gap_eV": 4.16, "magnetic_order": "none"}, "notes_on_the_results": {"notes": ["Relaxed WOF₄: space group P-1, 24 atoms in the primitive cell, 15.12 Å³ per atom, 5.05 g/cm³", "Neighbours: W1 and W2 have 1 O at 1.71 Å and 5 F (4 at 1.88 to 1.97 and 1 at 2.43 to 2.44 Å) [WOF₅ octahedron, uneven bonds, angles 78 to 102°]. O1 and O2 have 1 W at 1.71 Å. F1, F2, F5, F6, F7 and F8 have 1 W at 1.88 to 1.89 Å. F3 and F4 have 2 W (1 at 1.97 and 1 at 2.43 to 2.44 Å) (164 to 173° apart).", "The strongest bonds, judged by their lengths, form separate W₄O₄F₁₆ groups, and the shortest contact between those is F–F at 2.79 Å.", "DFT ends in this structure both from the starting structure and from a learned potential's guess.", "Formation energy: −2.847 eV per atom, from bcc W (space group Im-3m), O₂ molecules and F₂ molecules.", "Magnetism: no moments survive from a start with parallel spins.", "Band gap (vdW-DF2): 4.16 eV, direct, at the zone-boundary point k = (0.5, −0.5, 0.5). The conduction bands are as low at a point near k = (0.37, −0.47, 0.26), to within 0.01 eV. Here k is in the reciprocal axes of the conventional cell."]}, "run_times": {"this_calculation": ["The learned potential PET-MAD, first guess at the structure, which DFT may not use (24 atoms): 15 s on 4 vCPUs (AMD EPYC).", "VASP, vdW-DF2 single point, 2 runs (24 atoms, 16 k-points, spin-polarised, light settings): 2.3 to 3.0 min each on 32 vCPUs (AMD EPYC).", "The learned potential PET-OMat, finite-difference Hessian to precondition DFT's relaxation, 3 runs (24 atoms): 12 to 16 s each on 4 vCPUs (AMD EPYC), summing to 41 s.", "VASP, vdW-DF2 relaxation, 3 runs (24 atoms): from 8.9 min (54 k-points, 3 steps) to 17 min (12 k-points, 17 steps) on 32 vCPUs, summing to 39 min.", "VASP, vdW-DF2 single point with band energies (24 atoms, 36 k-points, bands at 153 k-points): 8.6 min on 32 vCPUs (AMD EPYC).", "Together these used 28 vCPU-hours."]}}